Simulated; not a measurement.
{"step": "H in the O vacancy → the vacancy + H on a nearby anion, in a cell of charge +1", "site": "a vacancy of O", "place": "2.7 Å into the amorphous Al₂O₃ from interface 1, SnO(001) under amorphous Al₂O₃", "stack": "amorphous Al₂O₃ on SnO(001)", "series": ["the reactions of one O vacancy (at O216, a vacancy of O) in a stack of amorphous Al₂O₃ on SnO(001), by the reagent", "the step H in the O vacancy → the vacancy + H on a nearby anion, in a cell of charge +1, at the O vacancy of amorphous Al₂O₃ in a stack of amorphous Al₂O₃ on SnO(001), by its depth at interface 1, SnO(001) under amorphous Al₂O₃"], "model": "The clean cell has 221 atoms and is 10.7 × 10.7 Å in the plane. It repeats 15 Å of SnO and 13 Å of amorphous Al₂O₃, with no vacuum. The periodic stack has 15 Å of SnO(001), at its own lattice, and 13 Å of amorphous Al₂O₃, with two abrupt interfaces and no hydrogen. The glass was melted and quenched between the crystal's faces, with springs to keep the crystal whole, on the learned potential NEP89, and then annealed on the learned potential PET-MAD, while a restraint kept the layers from polarising along the normal. This one was chosen from 8 that r²SCAN+rVV10 relaxed, by their energies, gaps, built-in fields and odd coordinations. r²SCAN+rVV10 aged it by keeping whichever of 350 local disturbances lowered it, and relaxed its atoms and its period. Every Sn keeps its four O neighbours, and the outer ones' lone pairs face the glass. Three of those bond to Al, at 2.65 to 2.96 Å, and no other bond crosses. The disorder of so small a cell leaves a built-in field of about 0.2 V/nm in the SnO, in r²SCAN+rVV10. It is one model of many possible local structures.", "method": "Plane-wave PAW DFT in our DFT code, with waves that fade out about a cutoff of 510 eV and end at 561, the one k-point (¼, ¼, ¼) and 0.01 eV of Gaussian smearing. A model of springs sketched routes for this step, with its possible partners and the sides from which they meet. A learned potential followed those, and proposed 4 routes. The meta-GGA r²SCAN took a single point at each one's top, and relaxed the ends of each, with all atoms free in a fixed lattice. It ran a climbing-image nudged elastic band of five inner images on 2 of them, and the one with about the lowest top is given, with a preference for the named bonds and for low ends. The screened hybrid HSE06 then relaxed that route's ends and band again. The values in the double range-separated hybrid HISS are single points on HSE06's structures. In this stack r²SCAN has rVV10 and HSE06 has D3(BJ), and the others have no dispersion. A charge's periodic images are removed by this study's own solution of Komsa and Pasquarello's model for layered dielectrics. A band edge is the bulk's in the same functional, lined up by the potential in its layer. Every functional's start, top and end were solved with a search for lower electronic states. This is one step at one site of one model, and another mechanism can be lower. The energies have no vibrations, tunnelling or temperature.", "known_errors": "Against 10 measured activation energies of H₂'s reaction with dangling bonds and of the H's loss, with zero-point terms, HSE06 was 0.35 eV off on average (16% of their size). That missed our marks, but beat predicting no change between like cases. The others' mean misses were: HISS 0.36 eV (17%), r²SCAN 0.39 eV (18%). At the Si and Ge of a channel, its barriers counted from H₂ in the gas were on average 0.33 eV too low (21%), and its energies to free an H atom 0.48 eV too high (18%). Some of the measured barriers count from H₂ dissolved in the oxide, which could move that first error by 0.1 eV (6%) either way. Those are all in Si, SiGe, SiC or SiO₂, and no other material's, passivant's or step's energy was checked. In 162 cases drawn at random, a wider search from another seed found a top over 0.1 eV lower in r²SCAN for 11, by up to 1.05 eV (65% of its barrier). In 124 cases, VASP's r²SCAN barrier on the same structures differed by 0.01 eV on average (0.9%).", "notes": ["In HSE06 the program warned that an end may lie above its minimum, which would make the barrier from it too low.", "In r²SCAN the end lies under 0.03 eV below the top, and so is hardly a minimum.", "In r²SCAN another route's end, with the products placed otherwise, lies 0.94 eV under this one's, so the barrier from there is that much higher."], "conventions": "The reaction energy is the end's less the start's. Each is this route's own local minimum, with the reactants or the products side by side, and their lowest form can lie well under it. Atoms keep their numbers in the clean stack, but for added ones and the site's own H, which follow those, and z runs across the layers. Each near atom is given in one periodic image, so a bond may cross the cell's edge. An IAO charge is an atom's charge in our DFT code's intrinsic atomic orbitals. This thin cell's gap is wider than the bulk's, so it can hold a carrier on atoms that it would leave in a thick layer.", "bonds_in_HSE06": {"broken": ["Al131–H222"], "formed": ["Al121–Al131", "Al145–O213", "O152–H222"]}, "barrier_eV": {"HSE06": 2.21, "HISS": 2.45, "r²SCAN": 2.27}, "reverse_barrier_eV": {"HSE06": 0.09, "HISS": 0.12, "r²SCAN": 0.02}, "reaction_energy_eV": {"HSE06": 2.12, "HISS": 2.33, "r²SCAN": 2.25}, "agreement_of_the_functionals": {"spread_of_the_barrier": "0.24 eV, or 11% of HSE06's barrier", "all_give_the_reaction_energy_one_sign": true}, "paths": {"HSE06": {"distance_along_it_angstrom": [0.0, 0.52, 0.93, 1.36, 1.86, 2.42, 2.9], "uncorrected_energy_eV": [0.0, -0.02, -0.02, 0.16, 1.06, 2.22, 2.14], "lengths_angstrom": {"Al121–Al131": [3.03, 3.02, 2.99, 2.93, 2.83, 2.71, 2.67], "Al131–H222": [1.77, 1.74, 1.73, 1.74, 2.01, 2.41, 2.72], "Al145–O213": [2.66, 2.17, 2.05, 2.03, 2.01, 1.98, 1.95], "Al145–H222": [2.86, 3.09, 3.1, 2.96, 2.63, 2.32, 2.21], "O152–H222": [2.82, 2.79, 2.7, 2.4, 1.88, 1.21, 1.02]}}, "r²SCAN": {"distance_along_it_angstrom": [0.0, 0.44, 0.94, 1.41, 1.97, 2.54, 2.86], "uncorrected_energy_eV": [0.0, 0.02, 0.02, 0.19, 1.22, 2.28, 2.26], "lengths_angstrom": {"Al121–Al131": [3.03, 3.01, 2.99, 2.92, 2.82, 2.71, 2.68], "Al131–H222": [1.78, 1.76, 1.74, 1.74, 2.06, 2.48, 2.68], "Al145–O213": [2.82, 2.47, 2.1, 2.05, 2.02, 1.99, 1.97], "Al145–H222": [2.78, 2.92, 3.09, 2.93, 2.58, 2.28, 2.21], "O152–H222": [2.87, 2.83, 2.75, 2.44, 1.84, 1.17, 1.06]}}}, "hydrogen's_vibrations_in_r²SCAN": {"moving_atoms_with_all_others_held": ["H222"], "harmonic_modes_per_cm": {"start": [764, 1118, 1476], "top": ["454i", 1046, 1418], "end": [989, 1293, 1982]}, "zero_point_energy_to_add_eV": {"barrier": {"H": -0.055, "D": -0.039}, "reverse_barrier": {"H": -0.112, "D": -0.079}, "reaction_energy": {"H": 0.056, "D": 0.04}}}, "rates": {"about": "Estimates as (kT/h) exp(−barrier/kT), with any zero-point term above, and with no entropy or tunnelling. They are for atoms that already lie as at that end, so the supply of a reactant isn't in them. A barrier under 0.15 eV has none, nor has a path with no top between its ends, or an end that is held or that lies over a dip. The isotope ratio is from the harmonic partition functions of the modes above. An error of 0.1 eV is a factor of 18 at 125 °C, and of 6 at 400 °C.", "forward at 125 °C": {"log10_per_second": {"HSE06": -14.4, "HISS": -17.4, "r²SCAN": -15.1}, "spread_in_decades": 3.0, "rate_over_that_with_D_for_every_moving_H": 1.7}, "forward at 400 °C": {"log10_per_second": {"HSE06": -3.0, "HISS": -4.8, "r²SCAN": -3.4}, "spread_in_decades": 1.8, "rate_over_that_with_D_for_every_moving_H": 1.5}}, "electrons_in_HSE06": {"gap of SnO, eV": 0.24, "start": {"iao_charges": {"H222": -0.26, "Al121": 1.3, "Al131": 1.31, "Al145": 1.39, "O152": -0.91}}, "top": {"iao_charges": {"H222": 0.21, "Al121": 1.02, "Al131": 1.04, "Al145": 1.36, "O152": -0.8}}, "end": {"iao_charges": {"H222": 0.32, "Al121": 0.92, "Al131": 0.99, "Al145": 1.36, "O152": -0.74}}}, "ends_in_HSE06": {"start": [{"atom": "H222", "bonds_angstrom": {"Al121": 1.74, "Al131": 1.768}, "bond_angles_degrees": [119.7]}, {"atom": "Al121", "bonds_angstrom": {"O160": 1.736, "H222": 1.74, "O188": 1.746, "O167": 1.757}, "bond_angles_degrees": [88.9, 104.1, 104.5, 113.8, 120.7, 123.6]}, {"atom": "Al131", "bonds_angstrom": {"O179": 1.66, "O209": 1.752, "H222": 1.768, "O189": 1.795}, "bond_angles_degrees": [89.8, 98.0, 109.6, 111.1, 114.2, 128.3]}, {"atom": "Al145", "bonds_angstrom": {"O152": 1.713, "O169": 1.781, "O156": 1.832, "O201": 1.915}, "bond_angles_degrees": [81.4, 85.9, 89.4, 109.6, 150.4, 164.2]}, {"atom": "O152", "bonds_angstrom": {"Al145": 1.713, "Al120": 1.837, "Al122": 1.856}, "bond_angles_degrees": [98.1, 99.1, 158.9]}], "end": [{"atom": "H222", "bonds_angstrom": {"O152": 1.023}}, {"atom": "Al121", "bonds_angstrom": {"O160": 1.766, "O188": 1.771, "O167": 1.865, "Al131": 2.666}, "bond_angles_degrees": [86.8, 95.0, 95.8, 112.5, 115.9, 147.2]}, {"atom": "Al131", "bonds_angstrom": {"O179": 1.691, "O209": 1.819, "O189": 1.871, "Al121": 2.666}, "bond_angles_degrees": [82.6, 85.6, 104.7, 106.2, 117.0, 138.3]}, {"atom": "Al145", "bonds_angstrom": {"O169": 1.797, "O152": 1.811, "O156": 1.851, "O213": 1.948, "O201": 2.011}}, {"atom": "O152", "bonds_angstrom": {"H222": 1.023, "Al145": 1.811, "Al120": 1.903, "Al122": 2.022}, "bond_angles_degrees": [96.2, 97.1, 98.7, 102.5, 117.4, 137.3]}]}, "near_atoms_in_HSE06_angstrom": {"start": {"H222": [-0.73, -0.43, -0.9], "O152": [1.25, 0.27, 0.99], "Al121": [-0.49, -1.79, 0.17], "Al145": [1.82, 0.82, -0.53], "O167": [-0.4, -1.35, 1.86], "Al131": [-2.36, 0.09, -1.32], "Al120": [0.43, 1.81, 1.57], "O156": [0.84, 2.33, -0.21], "O201": [2.37, -0.97, -0.95], "O184": [-1.42, 1.67, 1.72], "Al122": [1.22, -0.66, 2.6], "O188": [0.78, -2.97, -0.03], "O189": [-3.1, -0.09, 0.31], "O209": [-2.49, 1.83, -1.17], "O157": [0.91, 1.02, 3.18], "O160": [-1.64, -2.97, -0.38], "O179": [-3.03, -0.9, -2.48], "O169": [3.17, 1.2, -1.63], "O198": [2.98, -1.27, 2.44], "O213": [3.53, 2.53, 0.56], "Al114": [4.0, -0.34, -1.27], "Al110": [4.25, -0.06, 2.0], "Al104": [3.85, 2.76, -1.11], "O186": [4.79, -0.34, 0.3]}, "top, those over 0.1 Å from the start": {"H222": [0.0, 0.0, 0.0], "O152": [0.88, 0.28, 0.77], "Al145": [2.04, 1.03, -0.37], "O167": [-0.41, -1.46, 1.86], "Al131": [-2.08, 0.03, -1.22], "Al120": [0.31, 1.89, 1.55], "O156": [0.87, 2.46, -0.13], "O201": [2.51, -0.88, -0.75], "Al122": [1.14, -0.71, 2.55], "O157": [1.02, 1.02, 3.03], "O160": [-1.61, -3.12, -0.38], "O179": [-2.87, -0.9, -2.39], "O169": [3.19, 1.23, -1.75], "O198": [2.89, -1.27, 2.32], "O213": [3.37, 2.23, 0.5]}, "end, those over 0.1 Å from the start": {"H222": [0.24, 0.03, 0.2], "O152": [0.99, 0.3, 0.84], "Al121": [-0.57, -1.81, 0.0], "Al145": [2.1, 1.07, -0.37], "O167": [-0.38, -1.45, 1.82], "Al131": [-2.07, 0.01, -1.25], "Al120": [0.34, 1.93, 1.58], "O156": [0.9, 2.45, -0.1], "O201": [2.51, -0.86, -0.75], "O209": [-2.38, 1.8, -1.16], "O157": [1.02, 1.03, 3.06], "O160": [-1.62, -3.17, -0.4], "O179": [-2.92, -0.87, -2.42], "O169": [3.24, 1.24, -1.75], "O198": [2.91, -1.28, 2.34], "O213": [3.4, 2.24, 0.49], "Al114": [4.09, -0.3, -1.29], "Al110": [4.3, -0.16, 1.99]}}, "other_routes_in_r²SCAN": ["Its top lies 0.36 eV over the given one's."], "run_times": ["r²SCAN relaxation in our DFT code (221 atoms): 80 s on 16 vCPUs (AMD EPYC).", "r²SCAN single point with a search for lower states in our DFT code, 4 runs (221 atoms): 106 to 634 s each on 16 vCPUs (AMD EPYC, Intel Xeon).", "sketches of the reaction's routes from a model of springs: 5 s on 2 vCPUs (AMD EPYC).", "searches for saddles and their ends with a learned potential, and not DFT (221 atoms): 95 s on one shared H100.", "r²SCAN single point in our DFT code, 4 runs (221 atoms): 34 to 57 s each on 16 vCPUs (AMD EPYC).", "r²SCAN relaxation of a reaction's end in our DFT code, 8 runs (221 atoms): 120 to 318 s each on 16 vCPUs (AMD EPYC, Intel Xeon).", "r²SCAN elastic band in our DFT code, 2 runs (221 atoms): 904 to 1,123 s each on 16 vCPUs (Intel Xeon).", "HSE06 relaxation in our DFT code (221 atoms): 338 s on 16 vCPUs (AMD EPYC).", "HSE06 single point with a search for lower states in our DFT code (221 atoms): 36 s on one H200.", "HSE06 relaxation of a reaction's end in our DFT code, 2 runs (221 atoms): 503 to 694 s each on 16 vCPUs (AMD EPYC 9755, Intel Xeon Platinum 8375C).", "HSE06 elastic band in our DFT code (221 atoms): 3,853 s on 32 vCPUs (Intel Xeon).", "HSE06 single point with a search for lower states in our DFT code, 3 runs (221 atoms): 610 to 1,938 s each on 32 vCPUs (AMD EPYC, Intel Xeon).", "HISS single point with a search for lower states in our DFT code, 3 runs (221 atoms): 612 to 744 s each on 32 vCPUs (AMD EPYC).", "HISS single point with a search for lower states in our DFT code (221 atoms): 60 s on one H200.", "r²SCAN displacements of hydrogen in our DFT code, 3 runs (221 atoms): 222 to 501 s each on 16 vCPUs (Intel Xeon, Intel Xeon 6975P-C, Intel Xeon Platinum 8259CL)."]}